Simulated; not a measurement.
{"formula": "Ag2MgGaF7", "space_group": "Imma", "property": "effective masses", "method": {"name": "r²SCAN without spin–orbit coupling or phonons, as the bare bands' conductivity masses, averaged over each edge's carriers at 300 K", "program": "The DFT code and BoltzTraP2 26.3.1"}, "notes": ["A carrier's mass is the harmonic mean over directions.", "The distance to the next band is the least at one k-point, among the states within 0.1 eV of the edge.", "A density-of-states mass gives the effective density of states at 300 K, and can lie under the conductivity mass where a band isn't parabolic.", "Values are capped at 50 mₑ. A heavier mass is only rough, and the interpolation's noise can make it far too light.", "Coordinates of k are in the reciprocal axes of the conventional cell.", "The remaining notes are on the crystal's structure and ground state.", "r²SCAN puts Cu's and Ag's filled d levels too high, so such a compound's gap is typically 1 to 2 eV too narrow, and can close."], "caution": "Some of these results are doubtful; see the notes after them.", "values": {"electron_mass_mₑ": 0.55, "electron_masses_by_direction_mₑ": {"along a": 0.52, "along b": 0.55, "along c": 0.57}, "electron_density_of_states_mass_mₑ": 0.54, "effective_density_of_conduction_states_at_300_K_per_cm3": 1e+19, "conduction_bottom_at": "Γ", "distance_to_the_next_conduction_band_eV": 3.39, "hole_mass_mₑ": 37, "hole_masses_by_direction_mₑ": {"along b": 26, "along a": 32, "along c": "over 50"}, "hole_density_of_states_mass_mₑ": 23, "effective_density_of_valence_states_at_300_K_per_cm3": 2.8e+21, "valence_top_at": "near k = (0.62, 0, 0)", "distance_to_the_next_valence_band_eV": 0.0}, "structure": {"cell": {"a": 7.252, "b": 10.189, "c": 7.674}, "sites": [["Ag", "4a", 0, 0, 0], ["Ag", "4c", 0.25, 0.25, 0.25], ["Mg", "4d", 0.25, 0.25, 0.75], ["Ga", "4b", 0, 0, 0.5], ["F", "4e", 0, 0.25, 0.8449], ["F", "8h", 0, 0.0917, 0.2831], ["F", "16j", 0.1883, 0.1141, 0.5742]], "relaxed_in": "r²SCAN", "starting_structure": "a calculated one from the Materials Cloud three-dimensional crystals database, as copied in the data set Massive Atomic Diversity"}, "ground_state": {"method": "r²SCAN", "program": "dft", "energy_above_hull_meV_per_atom": 0, "magnetic_order": "none"}, "notes_on_the_results": {"notes": ["Holes, whose edge lies at a point near k = (0.62, 0, 0): 25.6 mₑ along b, 32.4 along a and 82 along c, with a harmonic mean of 36.5. Their density-of-states mass, with all bands and valleys, is 23.4 mₑ. At the edge's own wavevector, the next band lies 0.10 eV lower. Among the states within 0.1 eV of the edge, that vertical distance falls to zero.", "The gap of these bands, 2.21 eV, is well under HSE06's with spin–orbit coupling, 3.74, so their edges may be other states than the real ones, or have other shapes."], "on_the_method": {"known_error": "We have no test on bands as narrow as its holes', whose masses depend strongly on the functional, and whose real carriers often hop as small polarons."}}, "run_times": {"this_property": ["r²SCAN single point with band energies, 5 runs (22 atoms, 45 k-points): from 7 s (bands at 38 k-points) to 58 s (bands at 320 k-points) on 16 vCPUs, summing to 2.4 min.", "r²SCAN single point with band energies (22 atoms, 45 k-points, bands at 1 k-point): 15 s on 4 vCPUs (Intel Xeon).", "BoltzTraP2, band interpolation and Boltzmann transport (22 atoms, 7 bands, 210 irreducible k-points): 5 s on 4 vCPUs (Intel Xeon).", "Together these used 40 vCPU-minutes."]}}